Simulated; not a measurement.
{"material": "amorphous SiO₂/largely crystalline HfO₂ with an oxide layer of 75% Mg and 25% W", "family": "dipole layers between amorphous silica and largely crystalline hafnia", "design": {"dopant": "Mg", "codopant": "W", "share": 25}, "added_cations_1e14_per_cm2": {"Mg": 5.44, "W": 1.81}, "method": "Learned potentials made this structure. NEP89 quenched the two films, and PET-MAD relaxed them, and then, with every mass set to 25 u, melted the middle of the stack at 5000 K, held it at 3200 K for 4.5 ps, cooled it to 1400 K in 9 ps and then to 100 K, and relaxed it. r²SCAN at 500 eV (PAW, Γ point, dipole correction) then relaxed it for up to 12 steps, towards 0.12 eV/Å. Atoms tagged 0 stayed where the potentials put them, and those tagged 2 moved as one body. The undoped stacks' and crystalline oxides' values were calculated beforehand in the DFT code, with the same PAW files. A threshold shift is the vacuum step of a blank, which is the same stack with a layer of HfO₂, less this stack's.", "check_against_measurements": "This method missed its check: for six elements, differences between mean shifts were 0.32 V off, where 0.25 was allowed and predicting no change gives 0.44. That supports a large change's direction, and not its size. The other quantities are unchecked. No measured shift was compared for W.", "limits": "There is no silicon channel, gate metal or fixed charge, and the layer was put at the interface by hand. The potentials have no explicit long-range electrostatics. PET-MAD's energies favour large dipoles more than r²SCAN's do, so it probably exaggerates differences between layers. The slab's free faces can set its gap. The melt's height is fixed by an assumed volume for each oxide, which the added thickness mostly repeats.", "note": "This is one small glass. Its step scatters from glass to glass by 0.6 to 1.2 V, depending on the layer, so only the mean of many is a prediction. A state's shares are as the DFT code divides it among the atoms, and another division would give other shares.", "zero_of_the_shifts": "The blank only adds HfO₂ to HfO₂, which should shift nothing, yet its vacuum step lies 0.26 ± 0.05 V from that of the stack with no layer, for an unknown cause. So the zero of these shifts is unsure by about that much, and those from the blank were mostly more negative than the measured ones. This layer's mean shift is negative from the blank and positive from the stack with no layer, so the calculation doesn't show which way it moves a threshold.", "threshold_shift_of_all_cells_V": {"mean": -0.252, "standard_error": 0.067, "cells": 127, "mean_from_the_stack_with_no_layer": 0.016}, "r2SCAN": {"vacuum_step_hafnia_less_silica_eV": -1.592, "slab_gap_eV": 3.231, "highest_filled_state_shares": {"Si": 0.01, "O": 0.95, "Hf": 0.03, "Mg": 0.01, "W": 0.01}, "lowest_empty_state_shares": {"Si": 0.0, "O": 0.38, "Hf": 0.04, "Mg": 0.02, "W": 0.56}, "threshold_shift_V": 0.119, "largest_force_left_eV_per_angstrom": 0.373, "dopants": {"Mg": {"effective_coordination_number": 4.61, "oxygen_bond_angstrom": 2.042, "share_of_its_oxygens_on_Si": 0.32, "share_of_its_oxygens_on_Hf": 0.72}, "W": {"effective_coordination_number": 4.24, "oxygen_bond_angstrom": 1.819, "share_of_its_oxygens_on_Si": 0.2, "share_of_its_oxygens_on_Hf": 0.6}}, "Si_O_Si_bridges": 43, "oxygens_on_one_Si": 10, "O_O_bonds": 0}, "structure_from_the_learned_potentials": {"cell_angstrom": [10.5, 10.5, 29.0], "elements": "Si Si O O O O O Si O O Si O O O Si O O O Si O O Si Si O O O O Si O O O O Si O Si O Si O Si O O O O O Si O Si Si Si O O Si Si O O O O O O Si O O O O O Si O Si Si O Si O O O O Hf O Hf Hf Hf O O O O O O Hf Hf Hf O O O Hf Hf Hf O O O O O Hf O O O O Hf Hf O O Hf O Hf O O O Hf Hf O O O Hf Hf O O Hf O Hf Hf O Hf O Hf O O O O O O O O O O O O Mg O Mg W Mg O Mg Mg O O Mg O O O O O O W O O", "tags": "00011101010000001100100100011011000111101101111110000000010110110001011022212212211211211212211211212222111122221212121212111122212211111111222211111111111111111111", "positions_angstrom": [[7.484, 8.54, 6.423], [7.099, 0.85, 6.411], [1.597, 6.34, 6.08], [2.798, 10.258, 12.658], [4.896, 5.298, 12.434], [6.341, 8.787, 11.552], [4.735, 9.194, 9.089], [1.855, 9.328, 11.685], [6.748, 2.186, 5.545], [8.503, 0.032, 11.602], [2.865, 2.581, 6.548], [6.34, 3.605, 7.656], [8.898, 7.745, 6.47], [1.711, 3.65, 6.111], [1.023, 4.974, 6.722], [5.766, 0.5, 7.311], [2.354, 5.678, 13.034], [1.371, 1.972, 12.724], [5.43, 6.338, 6.186], [4.28, 2.982, 5.908], [6.4, 0.361, 12.834], [6.027, 9.98, 8.562], [9.657, 0.68, 8.242], [9.729, 2.777, 11.538], [5.428, 6.012, 7.802], [2.886, 7.628, 8.037], [1.308, 4.886, 8.324], [3.883, 5.96, 13.526], [1.005, 6.256, 10.873], [9.919, 5.189, 6.53], [6.562, 0.312, 9.864], [10.338, 6.404, 13.543], [6.574, 5.019, 8.438], [10.076, 2.051, 9.036], [5.82, 3.424, 6.115], [1.502, 3.274, 10.254], [6.916, 10.287, 11.35], [6.146, 3.094, 11.854], [1.09, 6.525, 12.492], [6.456, 7.503, 5.757], [3.236, 1.549, 10.835], [9.802, 4.629, 9.79], [7.07, 8.876, 7.971], [1.545, 8.124, 12.745], [5.386, 4.289, 11.178], [6.367, 4.974, 10.037], [10.388, 2.522, 12.975], [2.878, 1.456, 12.454], [9.626, 9.605, 10.844], [3.097, 2.569, 8.147], [2.08, 8.963, 5.951], [1.762, 10.338, 6.782], [2.645, 7.499, 6.433], [8.332, 1.097, 7.431], [2.472, 10.2, 8.225], [7.482, 9.965, 5.611], [10.321, 6.966, 8.481], [2.616, 8.687, 10.443], [4.007, 6.961, 5.743], [0.421, 5.756, 9.436], [0.604, 10.209, 11.226], [2.395, 1.121, 6.027], [9.451, 9.935, 9.261], [4.052, 3.939, 10.266], [0.201, 0.15, 7.111], [9.241, 6.435, 7.36], [7.943, 5.784, 8.051], [10.396, 3.159, 10.135], [3.154, 8.936, 8.959], [9.483, 8.173, 11.491], [2.989, 2.824, 9.793], [5.884, 4.93, 5.459], [5.65, 4.086, 21.525], [5.652, 7.586, 21.518], [8.178, 0.592, 21.719], [0.663, 7.443, 19.218], [8.175, 7.591, 21.716], [4.394, 0.586, 23.102], [5.298, 0.492, 19.363], [9.643, 4.088, 23.114], [2.924, 7.583, 21.709], [4.748, 9.759, 14.887], [4.495, 5.938, 18.513], [0.403, 0.599, 21.521], [1.921, 9.383, 15.924], [6.906, 5.949, 19.813], [4.395, 4.084, 23.108], [8.103, 0.361, 14.487], [5.8, 8.843, 13.478], [5.684, 2.338, 23.482], [1.09, 0.612, 17.682], [0.399, 4.086, 21.531], [9.644, 7.589, 23.103], [8.052, 5.966, 17.98], [0.515, 4.155, 19.427], [3.244, 2.332, 23.537], [6.902, 2.21, 19.816], [9.688, 2.636, 19.101], [0.435, 9.341, 23.465], [9.81, 3.632, 16.415], [1.812, 9.337, 21.998], [0.402, 7.585, 21.52], [2.928, 0.589, 21.712], [3.245, 9.334, 23.523], [8.987, 0.173, 16.451], [0.25, 0.727, 19.48], [7.971, 2.21, 18.189], [4.2, 7.582, 13.478], [8.494, 5.844, 23.536], [9.647, 0.59, 23.106], [5.654, 0.596, 21.523], [1.808, 2.336, 22.011], [2.079, 7.396, 17.874], [5.683, 9.337, 23.47], [1.63, 2.284, 19.853], [7.06, 5.839, 22.007], [2.984, 2.346, 18.104], [8.175, 4.089, 21.728], [10.162, 9.65, 14.455], [3.245, 5.839, 23.534], [5.48, 7.488, 19.362], [7.062, 9.341, 22.006], [1.608, 5.809, 19.99], [1.308, 9.383, 19.745], [7.96, 9.386, 18.055], [7.285, 4.092, 17.905], [4.392, 7.584, 23.097], [1.807, 5.833, 22.01], [8.496, 9.34, 23.534], [3.18, 5.404, 16.995], [0.434, 5.841, 23.482], [7.06, 2.34, 22.013], [3.862, 0.583, 17.609], [6.678, 1.535, 15.152], [4.308, 9.153, 19.23], [6.791, 7.645, 17.755], [7.619, 8.813, 14.266], [9.78, 5.665, 18.913], [1.812, 4.088, 17.948], [4.046, 3.569, 17.015], [8.496, 2.339, 23.541], [5.683, 5.838, 23.474], [0.436, 2.336, 23.484], [2.924, 4.085, 21.725], [9.325, 8.076, 13.427], [9.438, 8.098, 18.264], [5.17, 0.707, 16.099], [10.2, 4.953, 15.339], [5.766, 2.17, 13.422], [1.084, 1.454, 15.218], [2.715, 9.355, 17.95], [5.66, 4.093, 19.416], [3.891, 1.984, 13.527], [6.558, 0.56, 17.733], [2.999, 9.005, 14.314], [4.384, 2.354, 19.474], [6.818, 9.326, 19.804], [10.454, 3.912, 13.825], [8.897, 0.31, 19.062], [3.945, 5.651, 15.135], [8.839, 6.046, 15.994], [0.482, 0.008, 15.863], [1.255, 5.54, 15.91], [9.31, 1.648, 13.774]]}, "structure_after_r2SCAN": {"cell_angstrom": [10.5, 10.5, 29.0], "elements": "Si Si O O O O O Si O O Si O O O Si O O O Si O O Si Si O O O O Si O O O O Si O Si O Si O Si O O O O O Si O Si Si Si O O Si Si O O O O O O Si O O O O O Si O Si Si O Si O O O O Hf O Hf Hf Hf O O O O O O Hf Hf Hf O O O Hf Hf Hf O O O O O Hf O O O O Hf Hf O O Hf O Hf O O O Hf Hf O O O Hf Hf O O Hf O Hf Hf O Hf O Hf O O O O O O O O O O O O Mg O Mg W Mg O Mg Mg O O Mg O O O O O O W O O", "tags": "00011101010000001100100100011011000111101101111110000000010110110001011022212212211211211212211211212222111122221212121212111122212211111111222211111111111111111111", "positions_angstrom": [[7.484, 8.54, 6.423], [7.099, 0.85, 6.411], [1.597, 6.34, 6.08], [2.89, 10.116, 12.58], [5.055, 4.945, 12.465], [6.372, 8.654, 11.406], [4.735, 9.194, 9.089], [1.874, 9.226, 11.672], [6.748, 2.186, 5.545], [8.512, -0.136, 11.687], [2.865, 2.581, 6.548], [6.34, 3.605, 7.656], [8.898, 7.745, 6.47], [1.711, 3.65, 6.111], [1.023, 4.974, 6.722], [5.766, 0.5, 7.311], [2.467, 5.451, 12.863], [1.588, 1.894, 12.572], [5.43, 6.338, 6.186], [4.28, 2.982, 5.908], [6.399, 0.196, 12.775], [6.027, 9.98, 8.562], [9.657, 0.68, 8.242], [9.828, 2.654, 11.522], [5.428, 6.012, 7.802], [2.886, 7.628, 8.037], [1.308, 4.886, 8.324], [3.971, 5.61, 13.463], [1.182, 6.244, 10.741], [9.919, 5.189, 6.53], [6.616, 0.287, 9.852], [10.433, 6.176, 13.267], [6.574, 5.019, 8.438], [10.076, 2.051, 9.036], [5.82, 3.424, 6.115], [1.57, 3.213, 10.238], [6.916, 10.169, 11.3], [6.312, 2.85, 11.643], [1.259, 6.372, 12.345], [6.456, 7.503, 5.757], [3.379, 1.445, 10.768], [9.859, 4.619, 9.87], [7.07, 8.876, 7.971], [1.696, 7.951, 12.687], [5.51, 4.09, 11.098], [6.423, 4.945, 10.037], [10.603, 2.356, 12.888], [3.063, 1.294, 12.392], [9.644, 9.493, 10.826], [3.097, 2.569, 8.147], [2.08, 8.963, 5.951], [1.762, 10.338, 6.782], [2.645, 7.499, 6.433], [8.332, 1.097, 7.431], [2.472, 10.2, 8.225], [7.482, 9.965, 5.611], [10.321, 6.966, 8.481], [2.603, 8.624, 10.408], [4.007, 6.961, 5.743], [0.433, 5.75, 9.405], [0.598, 10.092, 11.281], [2.395, 1.121, 6.027], [9.442, 9.956, 9.289], [4.138, 3.841, 10.235], [0.201, 0.15, 7.111], [9.241, 6.435, 7.36], [7.943, 5.784, 8.051], [10.461, 3.131, 10.131], [3.154, 8.936, 8.959], [9.49, 8.014, 11.334], [3.05, 2.745, 9.78], [5.884, 4.93, 5.459], [5.709, 3.492, 20.921], [5.712, 6.993, 20.914], [8.237, -0.001, 21.115], [0.719, 6.931, 18.692], [8.234, 6.997, 21.112], [4.453, -0.008, 22.498], [5.355, -0.058, 18.82], [9.702, 3.495, 22.51], [2.983, 6.989, 21.105], [4.768, 9.475, 14.62], [4.52, 5.408, 18.231], [0.462, 0.005, 20.916], [1.82, 8.778, 15.631], [7.059, 5.419, 19.227], [4.454, 3.49, 22.503], [8.24, 0.145, 14.102], [5.858, 8.535, 13.335], [5.743, 1.744, 22.878], [1.148, 0.214, 17.238], [0.458, 3.493, 20.927], [9.703, 6.996, 22.499], [8.046, 5.251, 17.389], [0.416, 3.616, 18.794], [3.303, 1.738, 22.932], [6.845, 1.597, 19.137], [9.638, 2.075, 18.434], [0.494, 8.747, 22.861], [9.598, 3.764, 16.226], [1.871, 8.743, 21.394], [0.461, 6.991, 20.916], [2.987, -0.004, 21.107], [3.304, 8.74, 22.919], [9.106, -0.036, 16.045], [0.15, 0.196, 18.937], [7.931, 1.592, 17.457], [4.324, 7.213, 13.438], [8.553, 5.25, 22.931], [9.706, -0.004, 22.501], [5.714, 0.003, 20.919], [1.867, 1.743, 21.406], [2.316, 6.886, 17.524], [5.742, 8.744, 22.865], [1.548, 1.775, 19.31], [7.119, 5.245, 21.403], [2.958, 1.776, 17.713], [8.234, 3.496, 21.124], [10.157, 9.352, 14.05], [3.304, 5.245, 22.929], [5.617, 6.948, 18.819], [7.121, 8.747, 21.402], [1.654, 5.176, 19.35], [1.381, 8.863, 19.194], [8.021, 8.803, 17.468], [7.167, 3.494, 17.315], [4.452, 6.99, 22.493], [1.866, 5.24, 21.406], [8.556, 8.746, 22.93], [3.12, 4.962, 16.838], [0.493, 5.247, 22.877], [7.119, 1.746, 21.408], [3.888, 0.099, 17.104], [6.932, 1.4, 15.01], [4.419, 8.602, 18.704], [6.91, 7.028, 17.186], [7.642, 8.581, 14.149], [9.762, 5.269, 18.436], [1.724, 3.46, 17.293], [4.215, 3.137, 17.022], [8.555, 1.745, 22.937], [5.742, 5.244, 22.87], [0.495, 1.742, 22.88], [2.983, 3.492, 21.121], [9.257, 7.726, 13.265], [9.724, 7.832, 17.62], [5.22, 0.487, 15.667], [10.225, 4.936, 15.029], [5.951, 2.105, 13.318], [1.508, 0.86, 14.812], [2.804, 8.837, 17.56], [5.51, 3.405, 18.711], [4.091, 1.779, 13.489], [6.574, -0.093, 17.128], [3.071, 8.664, 14.139], [4.251, 1.617, 19.176], [6.94, 8.705, 19.232], [10.731, 3.721, 13.742], [8.814, -0.218, 18.537], [3.956, 5.186, 15.023], [8.793, 6.043, 15.396], [0.578, -0.401, 15.474], [1.214, 5.504, 15.737], [9.6, 1.461, 13.746]]}, "run_times": ["melt and quench of 2 cells with the learned potential PET-MAD, 64 runs (164 atoms): 1,999 to 5,488 s each on 4 vCPUs (AMD EPYC, Intel Xeon).", "r²SCAN relaxation, 128 runs (164 atoms): 104 to 896 s each on 16 vCPUs (AMD EPYC, Intel Xeon).", "HSE06 single point, 4 runs (164 atoms): 408 to 715 s each on 16 vCPUs (AMD EPYC, Intel Xeon)."]}